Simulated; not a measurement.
{"step": "N2H4* → 2 NH2*", "face": "Cu(111)", "about": "Part of a network of reactions for the thermal atomic layer deposition of Cu on itself. The slab was cut from the crystal at rev-vdW-DF2's lattice (a = 3.608 Å), and is 6.2 Å thick, with its lowest 50% of atoms held. In rev-vdW-DF2's tests of this slab with Cl, CO and an adatom, a finer k-mesh than the energies' moved an energy of adsorption by up to 0.02 eV (1.4%), a wider cell (where the site was the same) by 0.03 eV (2.2%), and more held layers by 0.04 eV (3.0%), where the percentages are of those energies' mean size.", "method": "Plane-wave PAW DFT in our DFT code. rev-vdW-DF2 made the structures and vibrations, from starts that learned potentials proposed, and r²SCAN+rVV10, optB88-vdW and RPBE are single points on those structures. optB88-vdW is close kin to rev-vdW-DF2, so their agreement shows little, and RPBE has no dispersion, so it binds large fragments too weakly. A star marks what is adsorbed. Each fragment is alone in its cell on a clean face, where a film that grows is crowded and rough. Energies are electronic, with no zero-point energy unless they say so. The slab is Cu64, with its lowest 32 atoms held, in a cell of 0.90 nm² by 22.5 Å, with a dipole correction. Its k-mesh is 2×2 shifted for structures and 4×4 shifted for energies, which are extrapolated from a Gaussian smearing of 0.2 eV. Each energy had a search for lower electronic states. rev-vdW-DF2's also tested for a magnet, and the other methods have spin only where it found one. Wavenumbers are with the slab held still, so by the reduced mass the stretch of a bond to one of its atoms is too low, by up to about half where that atom is much the lighter. Reactants and products are each at their lowest found, and apart, from runs that aren't among those timed here. Free molecules and solids were relaxed in rev-vdW-DF2 too, in cells and meshes of their own, and each method has one cutoff for them and the slab. Atoms count as bonded within 1.22 times the sum of their covalent radii plus 0.1 Å, and hollows of different stacking aren't told apart.", "search": "The learned potential PET-MAD began 18 scans and 40 guesses with the bonds half made, and refined the lowest, which it also tried at 24 other places. Another learned potential climbed from 32 copies of the lowest tops. DFT tried 1 of the lowest paths, and a lower one may exist. Moves between sites and conformers are taken to be faster than the step. One calculator jumped between all these structures, which is the likely cause of any warning on its trajectory's energy.", "known_errors": ["Against 15 barriers of small molecules on Ru, Rh, Ir and NiAl, derived from measurements (three are those of functionals that match molecular beams, one of them RPBE), the mean absolute error was 0.41 eV (46% of the mean size) in rev-vdW-DF2, 0.50 (55%) in r²SCAN+rVV10, 0.35 (39%) in optB88-vdW and 0.16 (18%) in RPBE. On average rev-vdW-DF2 put the 7 from the gas 0.56 eV (77%) too low, the 5 splittings on the surface 0.29 eV (31%) too low and the 3 recombinations 0.28 eV (22%) too high. In rev-vdW-DF2, 29 differences between them of over 0.2 eV (0.87 on average) were 58% off, and 86% had the right sign. So rev-vdW-DF2 missed our pass mark (0.2 eV and 25%, with differences under 50% off and 85% right in sign). RPBE met it. Trends between faces are barely tested. No measured case had a halogen, a precursor or a large ligand, or was on Mo or a silicide.", "A random 162 steps were searched again on PET-MAD alone, about three times as hard and from another seed. In rev-vdW-DF2 its top was over 0.1 eV lower (about 14% of a typical barrier) in 24, and that much higher in 11. Only 10 of the lower ones were converged saddles that lead to the products, and those were at most 0.5 eV lower.", "As a test of the program alone, VASP made r²SCAN+rVV10 single points on the same structures for 1099 steps of smaller fragments without spin. Its barriers differed from our DFT code's by a mean 0.004 eV (0.6% of their mean size), and by at most 0.03."], "outcome": "The top is a saddle that was converged on DFT's forces, with a negative curvature along its mode. DFT relaxations from its two sides gave the structures before and after it. Those could stop at 0.05 eV/Å, so either may be a shelf and no true minimum.", "top_above_the_reactants_eV": {"rev-vdW-DF2": 0.82, "r²SCAN+rVV10": 0.75, "optB88-vdW": 0.78, "RPBE": 0.98, "range": "0.23 eV, 28% of their mean size (0.07 eV without RPBE)"}, "top_above_the_free_molecule_eV": {"rev-vdW-DF2": 0.02, "r²SCAN+rVV10": -0.24, "optB88-vdW": -0.05, "RPBE": 0.78, "range": "1.02 eV, 374% of their mean size (0.26 eV without RPBE)", "signs": "differ, but only by RPBE's"}, "reaction_energy_eV": {"rev-vdW-DF2": -0.95, "r²SCAN+rVV10": -1.27, "optB88-vdW": -0.95, "RPBE": -0.66, "range": "0.61 eV, 64% of their mean size (0.32 eV without RPBE)", "signs": "agree"}, "rates": {"about": "By transition-state theory, at kT/h over the highest in free energy of the top and the two sides, with no tunnelling, diffusion or count of equivalent paths. Where two fragments meet, a constant is per site, and is to be multiplied by both coverages. The adsorbate's atoms vibrate harmonically on a rigid slab, with imaginary modes and those under 50 cm⁻¹ raised to that, which understates the entropy of what is loosely bound.", "°C": [200, 300, 400], "forward": {"rev-vdW-DF2_zero_point_change_to_the_top_eV": -0.17, "rev-vdW-DF2_prefactor_over_the_top_at_300_°C_per_s": "4.2e+12", "log10_rate_constant_per_s": {"rev-vdW-DF2": [5.5, 6.9, 7.8], "r²SCAN+rVV10": [6.3, 7.5, 8.3], "optB88-vdW": [6.0, 7.2, 8.1], "RPBE": [3.9, 5.5, 6.6], "range": [2.4, 2.0, 1.7], "range_without_RPBE": [0.8, 0.6, 0.5]}}, "backward": {"rev-vdW-DF2_zero_point_change_to_the_top_eV": -0.07, "rev-vdW-DF2_prefactor_over_the_top_at_300_°C_per_s": "6.8e+13", "log10_rate_constant_per_s": {"rev-vdW-DF2": [-4.4, -1.2, 1.1], "r²SCAN+rVV10": [-7.1, -3.3, -0.7], "optB88-vdW": [-4.0, -0.8, 1.4], "RPBE": [-3.0, 0.0, 2.1], "range": [4.1, 3.3, 2.8], "range_without_RPBE": [3.1, 2.5, 2.1]}}, "from_the_gas": {"about": "Of an ideal gas that is trapped at every collision, and then either leaves or takes this step, on 15 sites a nm².", "collisions_per_site_and_s_at_10_Pa": [14000.0, 13000.0, 12000.0], "log10_chance_per_collision": {"rev-vdW-DF2": [-2.4, -2.4, -2.3], "r²SCAN+rVV10": [-0.2, -0.4, -0.5], "optB88-vdW": [-1.7, -1.8, -1.8], "RPBE": [-10.5, -9.0, -8.0], "range": [10.3, 8.6, 7.5], "range_without_RPBE": [2.2, 2.0, 1.8]}}}, "in_rev-vdW-DF2": {"apart": {"N2H4*": "N to 1 Cu", "NH2*": "N to 2 Cu"}, "along_the_path": {"before": {"eV_against_the_top_on_the_structures_mesh": -0.79, "parting_N1–N4_Å": 1.46, "bonded": "N to 1 Cu (×2)"}, "top": {"eV_against_the_top_on_the_structures_mesh": 0.0, "parting_N1–N4_Å": 2.13, "bonded": "N to 1 Cu (×2)"}, "after": {"eV_against_the_top_on_the_structures_mesh": -1.67, "parting_N1–N4_Å": 5.1, "bonded": "N to 2 Cu (×2)"}}, "at_the_top": {"bonds_to_the_slab_Å": {"N1–Cu(s)": [1.94], "N4–Cu(s)": [1.94]}, "own_bonds_Å": {"N1–H2": 1.03, "N1–H3": 1.03, "N4–H5": 1.03, "N4–H6": 1.03}, "bader_charge_e": -0.34, "bader_charges_e": {"N1": -0.86, "H2": 0.34, "H3": 0.35, "N4": -0.86, "H5": 0.34, "H6": 0.35}, "work_function_eV": {"clean": 5.02, "with_it": 4.09}, "d_band_centre_of_the_bonded_atoms_when_clean_eV": -2.44, "moment_of_the_cell_μB": 0.6, "largest_move_of_a_slab_atom_Å": 0.13, "wavenumbers_cm-1": "267i 59 84 112 343 377 389 391 652 659 692 721 1457 1475 3291 3301 3415 3416", "structure_Å": "N1 0.00 0.00 2.03; H2 -0.54 -0.65 2.62; H3 0.84 0.28 2.56; N4 -1.15 1.80 2.03; H5 -0.61 2.45 2.62; H6 -1.99 1.52 2.55; Cu(s) 0.09 -0.26 0.11; Cu(s) -1.24 2.05 0.11"}}, "notes": ["The top's structure and vibrations were found without spin. Its single point has spin, which lowers it by 0.02 eV in rev-vdW-DF2.", "No barrier was sought between the gas and its adsorbed state."], "run_times": ["a search for a fragment's poses with the learned potential PET-MAD (70 atoms): 103 s on 16 vCPUs (Intel Xeon).", "a search for a step's saddles with the learned potential PET-MAD (70 atoms): 1,877 s on 16 vCPUs (Intel Xeon).", "rev-vdW-DF2 search for a saddle and its ends in our DFT code, with the learned potential PET-MAD choosing the steps (70 atoms): 333 s on 16 vCPUs (AMD EPYC).", "rev-vdW-DF2 relaxation of a slab in our DFT code (64 atoms): 33 s on 16 vCPUs (AMD EPYC).", "rev-vdW-DF2 single point on a slab in our DFT code, with a search for lower electronic states, 3 runs (64 to 70 atoms): 61 to 995 s each on 16 vCPUs (AMD EPYC, Intel Xeon).", "r²SCAN+rVV10 single point on a slab in our DFT code, with a search for lower electronic states (64 atoms): 156 s on 16 vCPUs (AMD EPYC).", "optB88-vdW single point on a slab in our DFT code, with a search for lower electronic states (64 atoms): 51 s on 16 vCPUs (AMD EPYC).", "RPBE single point on a slab in our DFT code, with a search for lower electronic states (64 atoms): 42 s on 16 vCPUs (AMD EPYC).", "searches for saddles and their ends with a learned potential, and not DFT (70 atoms): 32 s on one shared H100.", "r²SCAN+rVV10 single point on a slab in our DFT code, with a search for lower electronic states (70 atoms): 210 s on 32 vCPUs (Intel Xeon).", "optB88-vdW single point on a slab in our DFT code, with a search for lower electronic states (70 atoms): 184 s on 32 vCPUs (Intel Xeon).", "RPBE single point on a slab in our DFT code, with a search for lower electronic states (70 atoms): 143 s on 32 vCPUs (Intel Xeon).", "rev-vdW-DF2 force constants of an adsorbate by finite differences in our DFT code (70 atoms): 959 s on 16 vCPUs (Intel Xeon)."]}